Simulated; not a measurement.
{"formula": "YCrUO6", "space_group": "P-31c", "property": "orbital make-up of the electronic states", "method": {"name": "r²SCAN+U (U = 1 eV on Cr and 1 eV on uranium), with Löwdin's projections of the states", "program": "dft", "known_error": "We haven't tested it with a U on an f shell, and without a U another choice of orbitals often changes a share by 10 to 60% of itself, and typically moves a centre by 0.1 eV, or by 0.3 for an early metal's d and 0.7 for a metal's p."}, "notes": ["The DFT code projects the states on free atoms' orbitals, made orthogonal by Löwdin's method, and our own script averages over energy, so counts and shares are approximate.", "A shell's centre is the mean energy of the middle 80% of its filled states, over all its element's atoms, and its marks are the means around their 10% and 90% points. Its count includes its share of the bonds, so a formally empty shell has one too.", "What a shell has below the lowest energy that is counted, as in the 2s bands of N, O and F, is left out, so its count can be short.", "Energies are from the valence-band top, and states are counted down to −12 eV. A shell may have gaps between its marks, so its centre is a mean and needn't be a level. Weight in a distant band can pull a mark far out, and the centre too.", "The U lowers the filled states of the shell that it acts on and raises the empty ones, so these figures depend on its size.", "In reality the 5f states of U are much changed by spin–orbit coupling and by correlation, which are left out, so their figures are only a rough guide.", "The shares of the highest filled and the lowest empty state are means over any states that are degenerate with them. Those within 0.3 eV can differ, since a flatter band nearby can outweigh that state.", "The rest of the states lies in shells that aren't named, such as most elements' outer s, or in no orbital, as between the atoms. Most metals' empty p shells aren't projected on, so their neighbours' counts and shares take in part of that weight.", "The d shells of Y and U are wide enough to take in part of the neighbours' states, so their weight in the filled states can be too high.", "The remaining notes are on the crystal's structure and ground state.", "In our tests on oxides, the gap in r²SCAN with a U missed measured ones by 0.5 eV on average, and was about as often too wide as too narrow.", "With spin–orbit coupling a gap in r²SCAN+U is usually too narrow, so it needn't be nearer the real one than the gap without.", "r²SCAN+U can choose the wrong magnetic order, or give one to a crystal that really has none."], "caution": "The crystal's structure or ground state is in some doubt; see the notes after the results.", "structure": {"cell": {"a": 5.319, "c": 9.685}, "sites": [["Y", "2b", 0, 0, 0], ["Cr", "2c", "1/3", "2/3", 0.25], ["U", "2d", "2/3", "1/3", 0.25], ["O", "12i", 0.0129, 0.3578, 0.138]], "relaxed_in": "r²SCAN+U (U = 1 eV on Cr and 1 eV on uranium)", "starting_structure": "a calculated one from the Alexandria database"}, "values": {"filled_shells": {"Y 4d": {"electrons_per_atom": 1.0, "centre_eV": -3.45, "lower_mark_eV": -4.8, "upper_mark_eV": -1.3}, "Cr 3d": {"electrons_per_atom": 4.1, "centre_eV": -2.08, "lower_mark_eV": -4.6, "upper_mark_eV": -0.1}, "U 6d": {"electrons_per_atom": 1.7, "centre_eV": -4.21, "lower_mark_eV": -5.1, "upper_mark_eV": -2.3}, "U 5f": {"electrons_per_atom": 2.4, "centre_eV": -2.51, "lower_mark_eV": -4.1, "upper_mark_eV": -1.0}, "O 2p": {"electrons_per_atom": 4.7, "centre_eV": -2.96, "lower_mark_eV": -4.7, "upper_mark_eV": -1.2}}, "shares_within_0.3_eV_of_the_valence_band_top_percent": {"Cr 3d": 54, "O 2p": 35, "U 5f": 5, "Y 4d": 2, "U 6d": 1, "the rest": 3}, "shares_within_0.3_eV_of_the_conduction_band_bottom_percent": {"U 5f": 98, "O 2p": 1, "Cr 3d": 1}, "shares_of_the_highest_filled_state_percent": {"O 2p": 45, "Cr 3d": 45, "U 5f": 4, "Y 4d": 1, "U 6d": 1, "the rest": 4}, "shares_of_the_lowest_empty_state_percent": {"U 5f": 99}}, "ground_state": {"method": "r²SCAN+U", "program": "dft", "energy_above_hull_meV_per_atom": 50, "magnetic_order": "antiferromagnetic", "kind_of_order_is_decided_in_this_method": false}, "notes_on_the_results": {"notes": ["The remaining notes are on the crystal's structure and ground state.", "The magnetic order is undecided, since the lowest states are too close to rank with confidence.", "The gap depends on the order: in r²SCAN+U and on the same k-points, another state, with a net moment of 3.0 μB per formula unit, has a gap that is 0.22 eV narrower.", "The ground state's band edges weren't searched for again with spin–orbit coupling, so its gap with that may be too wide."]}, "run_times": {"this_property": ["r²SCAN+U single point with density of states (36 atoms, 45 k-points, 396-point k-mesh for the density of states, spin-polarised): 6.3 min on 16 vCPUs (Intel Xeon)."]}}